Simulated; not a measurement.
{"formula": "Na2RuBr6", "space_group": "P2_1/c", "property": "band gap", "method": {"name": "HSE06, without phonons or spin–orbit coupling", "program": "dft", "known_error": "In our one test on a magnet of a 4d or 5d metal HSE06's gap was about 2 eV wider than the measured one, and in 44 magnetic insulators of 3d metals it missed by 0.7 eV on average."}, "notes": ["Whether the gap is direct is judged in the zone of the magnetic cell, which is twice as large as the crystal's primitive cell and folds its bands.", "The remaining notes are on the crystal's structure and ground state.", "r²SCAN+rVV10 can choose the wrong magnetic order, or give one to a crystal that really has none."], "caution": "The crystal's structure or ground state is in some doubt; see the notes after the results.", "values": {"band_gap_eV": 1.67, "gap_type": "indirect, but nearly direct", "least_direct_gap_eV": 1.68}, "structure": {"cell": {"a": 6.798, "b": 7.11, "c": 11.766, "beta": 122.88}, "sites": [["Na", "4e", 0.3034, 0.0995, 0.7672], ["Ru", "2a", 0, 0, 0], ["Br", "4e", 0.1187, 0.0195, 0.2411], ["Br", "4e", 0.2235, 0.7035, 0.0506], ["Br", "4e", 0.3551, 0.1888, 0.0571]], "relaxed_in": "r²SCAN+rVV10", "starting_structure": "a calculated one from the Alexandria database"}, "ground_state": {"method": "r²SCAN+rVV10", "program": "dft", "energy_above_hull_meV_per_atom": 0, "band_gap_eV": 0.44, "magnetic_order": "antiferromagnetic"}, "notes_on_the_results": {"notes": ["The remaining notes are on the crystal's structure and ground state.", "The ground state leaves out spin–orbit coupling, which is strong on Ru, and can change or remove the moments, and with them the order and any gap."]}, "run_times": {"this_property": ["HSE06 single point with band energies (36 atoms, 6 k-points, bands at 7 k-points, spin-polarised): 3.3 min on 32 vCPUs (Intel Xeon)."]}}